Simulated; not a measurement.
{"formula": "CsNa2TlCl6", "space_group": "R3", "property": "spin–orbit splittings at the band edges", "method": {"name": "r²SCAN with spin–orbit coupling", "program": "dft", "known_error": "In our tests on 11 semiconductors with no atom heavier than tellurium, r²SCAN's split-off energies were typically 5% under the measured ones (in Carrier and Wei, arXiv:cond-mat/0403409), while its gaps are usually too narrow, and its spin splittings have had only one test against measurement (Sakano et al., arXiv:1205.3005)."}, "notes": ["The bands, and so the gap, were made self-consistent with spin–orbit coupling, with no atom moved.", "Coordinates of k are in the reciprocal axes of the conventional cell.", "The remaining notes are on the crystal's structure and ground state.", "The gap of a halide in r²SCAN+rVV10 is typically 25 to 35% too narrow, by our tests."], "structure": {"cell": {"a": 7.077, "c": 19.502}, "sites": [["Cs", "3a", 0, 0, 0], ["Na", "3a", 0, 0, 0.2162], ["Na", "3a", 0, 0, 0.7402], ["Tl", "3a", 0, 0, 0.5498], ["Cl", "9b", 0.0074, 0.317, 0.4784], ["Cl", "9b", 0.1333, 0.7897, 0.3041]], "relaxed_in": "r²SCAN+rVV10", "starting_structure": "a calculated one from the Alexandria database"}, "values": {"r²SCAN_gap_without_the_coupling_eV": 2.62, "r²SCAN_gap_with_the_coupling_eV": 2.59, "valence_top_at": "near k = (0, 0, 0.75)", "conduction_bottom_at": "Γ", "valence_spin_splitting_meV": 7, "conduction_spin_splitting_meV": 0, "conduction_spin_splitting_coefficient_α_eV_Å": "under 0.05"}, "ground_state": {"method": "r²SCAN+rVV10", "program": "dft", "energy_above_hull_meV_per_atom": 52, "magnetic_order": "none"}, "notes_on_the_results": {"notes": ["Without the coupling, neither edge is a threefold level that lies clear of the other bands, so no split-off energy is given.", "Spins at the valence edge: the band's two branches lie 7.3 meV apart. The edge is a valley away from the k-points at which time reversal makes them meet, so it has no linear coefficient.", "Spins at the conduction edge: the band's two branches lie within 1 meV of each other. Near Γ they have no splitting that is linear in k, or one with a coefficient under 0.05 eV Å. The fit gives about 0.006, which is too small to be resolved here."]}, "run_times": {"this_property": ["r²SCAN single point, 2 runs (10 atoms): 11 s (50 k-points) and 20 s (162 k-points) on 4 vCPUs (Intel Xeon).", "r²SCAN single point with band energies, 2 runs (10 atoms, 50 k-points): 14 s (bands at 10 k-points) and 23 s (bands at 41 k-points) on 4 vCPUs (Intel Xeon).", "r²SCAN+SOC single point with band energies (10 atoms, 50 k-points, with a search for the band edges over many further k-points): 24 s on 16 vCPUs (Intel Xeon).", "Together these used 11 vCPU-minutes."]}}